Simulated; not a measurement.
{"formula": "Sr5LaZn6", "space_group": "Cmmm", "property": "optical response and colour of a metal", "method": {"name": "r²SCAN", "program": "dft", "known_error": "In our tests on 21 metals, its reflectance near 633 nm missed the measured one by 4 percentage points in the median, but by 19 to 28 in copper, TiN and AuAl₂, and in an earlier test by 38 in VN."}, "notes": ["The spectrum is that of independent particles, without local fields or spin–orbit coupling. The free electrons' damping isn't calculated, but taken as 0.1 eV. The transitions between bands are smeared by 0.1 eV, and their lifetimes, which would smooth peaks and dips, are left out.", "A reflectance is a flat surface's at normal incidence, and the colour is that of its mirror reflection in daylight. They and ε are means over polarisations. The film is free-standing and has that mean ε, and the sunlight is AM1.5G. The sphere is far smaller than the wavelength, and a value for a range is a mean over photon energy. The dip is the lowest clear local minimum from 390 to 750 nm, and its place is only rough.", "r²SCAN misplaces the f levels of La, so the transitions from or to them are unreliable.", "The lowest plasmon is taken as the first energy at which ε₁ rises through zero with an ε₂ under 2, or under 5 if that zero is sharp. The strongest peak of energy loss can lie far higher. Over 8 eV ε₁ often grazes zero, so the plasmon can be many eV wide, and another zero could have counted. Its energy hasn't been tested against measurement."], "structure": {"cell": {"a": 5.46, "b": 16.402, "c": 7.694}, "sites": [["Sr", "2a", 0, 0, 0], ["Sr", "4i", 0, 0.3334, 0], ["Sr", "4j", 0, 0.3312, 0.5], ["La", "2d", 0, 0, 0.5], ["Zn", "4l", 0, 0.5, 0.2711], ["Zn", "8n", 0, 0.1615, 0.2584]], "relaxed_in": "r²SCAN", "starting_structure": "a calculated one from the Alexandria database"}, "values": {"unscreened_plasma_energy_of_free_electrons_eV": 3.48, "least_unscreened_plasma_energy_over_polarisations_eV": 2.85, "polarisation_of_plasmon_and_onset": "along a", "lowest_plasmon_eV": 10.09, "interband_onset_eV": null, "reflectance_percent": {"450 nm": 55, "550 nm": 64, "633 nm": 61, "650 nm": 61}, "permittivity_at_633_nm": {"ε1": -7.5, "ε2": 14}, "dip_in_reflectance": {"wavelength_nm": 720, "reflectance_percent": 60}, "interband_ε2": {"0.5 eV": 94, "0.75 eV": 51, "1 eV": 25, "1.25 eV": 15, "1.5 eV": 13, "2 eV": 13, "3 eV": 5.9, "5 eV": 4.4}, "plasmonic_quality_−ε1/ε2_at_633_nm": 0.55, "colour_CIELAB": {"L*": 83, "a*": -4, "b*": 7, "C*": 8}, "sunlight_absorbed_by_an_opaque_piece_percent": 33, "daylight_through_a_10_nm_film_percent": 37, "width_of_hyperbolic_range_eV": 0.0, "absorption_of_a_small_sphere_in_water_um2_per_um3": {"400 to 700 nm": 32, "700 to 1350 nm": 6.9}, "mean_interband_ε2_from_800_to_2500_nm": 34}, "ground_state": {"method": "r²SCAN", "program": "dft", "energy_above_hull_meV_per_atom": 39, "magnetic_order": "none"}, "notes_on_the_results": {"notes": ["The free electrons' plasma energy is 3.48 eV (4.0 along a, 3.5 along b and 2.9 along c). The plasmon is given for light polarised along a, where the crystal conducts best. With the transitions between bands, the lowest plasmon lies at 10.09 eV, where that polarisation's ε₁ rises through zero and ε₂, with the free electrons' part, is 0.57.", "Up to 8 eV, the mean ε₂ of the transitions between bands has a local peak of 5.4 at 4.1 eV. For light polarised along a, the ε₂ of the transitions between bands is already over 1 at 0.3 eV, the lowest energy that is looked at, so no onset is given. A clear window, in which it stays under 1 just above the plasmon, is looked for only where the plasmon lies under 5 eV.", "At 633 nm, depending on the polarisation, it reflects 59% along a, 63% along b and 61% along c, a contrast of 4 points.", "Between 0.5 and 5 eV, a small sphere of it in water absorbs with its most prominent peak at 3.40 eV, where its cross-section for each volume is 87 μm² per μm³ and ε is −3.1 + 3.6i for the polarisation that absorbs most. By 5 eV that cross-section has risen further, to 106. The sphere's plasmon needs ε₁ near −3.5 and a small ε₂."]}, "run_times": {"this_property": ["r²SCAN single point with independent-particle optics (12 atoms, 200 k-points, 100-point k-mesh for the optics, 198 bands, k·p interpolation between the k-points): 2.4 min on 4 vCPUs (AMD EPYC)."]}}